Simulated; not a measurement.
{"formula": "LaPO4", "space_group": "P2_1/c", "property": "effective masses", "method": {"name": "r²SCAN without spin–orbit coupling or phonons, as the bare bands' conductivity masses, averaged over each edge's carriers at 300 K", "program": "The DFT code and BoltzTraP2 26.3.1"}, "notes": ["A carrier's mass is the harmonic mean over directions.", "The distance to the next band is the least at one k-point, among the states within 0.1 eV of the edge.", "A density-of-states mass gives the effective density of states at 300 K, and can lie under the conductivity mass where a band isn't parabolic.", "Values are capped at 50 mₑ. A heavier mass is only rough, and the interpolation's noise can make it far too light.", "Coordinates of k are in the reciprocal axes of the conventional cell.", "The remaining notes are on the crystal's structure and ground state.", "The gap in r²SCAN is typically 20 to 30% too narrow, by our tests."], "caution": "Some of these results are doubtful; see the notes after them.", "structure": {"cell": {"a": 6.511, "b": 7.098, "c": 8.299, "beta": 126.42}, "sites": [["La", "4e", 0.1818, 0.16, 0.2826], ["P", "4e", 0.3078, 0.6637, 0.1953], ["O", "4e", 0.1172, 0.6694, 0.6194], ["O", "4e", 0.1959, 0.5078, 0.2507], ["O", "4e", 0.3292, 0.6074, 0.0264], ["O", "4e", 0.4187, 0.215, 0.1291]], "relaxed_in": "r²SCAN", "starting_structure": "a measured one from the Crystallography Open Database"}, "values": {"electron_mass_mₑ": 34, "electron_masses_by_direction_mₑ": {"along b": 26, "at 7° from a": 30, "at 7° from the normal to the ab plane": "over 50"}, "electron_density_of_states_mass_mₑ": 25, "effective_density_of_conduction_states_at_300_K_per_cm3": 3.2e+21, "conduction_bottom_at": "near k = (0.32, 0, −0.37)", "distance_to_the_next_conduction_band_eV": 0.0, "hole_mass_mₑ": 3.7, "hole_masses_by_direction_mₑ": {"along b": 2.1, "at 8° from a": 5.7, "at 8° from the normal to the ab plane": 6.8}, "hole_density_of_states_mass_mₑ": 3.6, "effective_density_of_valence_states_at_300_K_per_cm3": 1.7e+20, "valence_top_at": "zone-boundary point k = (0.5, 0, 0)", "distance_to_the_next_valence_band_eV": 0.05}, "ground_state": {"method": "r²SCAN", "program": "dft", "energy_above_hull_meV_per_atom": 0, "magnetic_order": "none"}, "notes_on_the_results": {"notes": ["Electrons, whose edge lies at a point near k = (0.32, 0, −0.37): 26.3 mₑ along b, 30.0 at 7° from a and 58 at 7° from the normal to the ab plane, with a harmonic mean of 33.9. Their density-of-states mass, with all bands and valleys, is 25.1 mₑ. At the edge's own wavevector, the next band lies 0.04 eV higher. Among the states within 0.1 eV of the edge, that vertical distance falls to zero.", "HSE06 puts the conduction bottom near k = (0, 0.33, 0), so the electrons' masses may differ from these.", "The remaining notes are on the crystal's structure and ground state.", "Only estimates put some other structures of this formula higher, so one may still be lower. They rest partly on a stored DFT result in the DFT code's r²SCAN, and partly on structures that a learned potential relaxed, and DFT didn't."], "on_the_method": {"known_error": "We have no test on bands as narrow as its electrons' and holes', whose masses depend strongly on the functional, and whose real carriers often hop as small polarons."}}, "run_times": {"this_property": ["r²SCAN single point with band energies, 5 runs (24 atoms, 36 k-points): from 8 s (bands at 55 k-points) to 44 s (bands at 320 k-points) on 16 vCPUs (AMD EPYC), summing to 2.2 min.", "r²SCAN single point with band energies (24 atoms, 36 k-points, bands at 1 k-point): 10 s on 4 vCPUs (AMD EPYC).", "BoltzTraP2, band interpolation and Boltzmann transport (24 atoms, 34 bands, 431 irreducible k-points): 7 s on 4 vCPUs (AMD EPYC).", "Together these used 37 vCPU-minutes."]}}